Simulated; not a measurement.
{"formula": "La2ScAlO", "space_group": "P4/mmm", "property": "relaxed structure and formation energy", "method": {"name": "r²SCAN", "program": "dft", "known_error": "On compounds other than oxides and halides in our tests, it missed measured formation enthalpies by 0.06 eV per atom and volumes by 1.6% on average. Its competing phases and elements may have used any of our builds. Put on one zero, their energies agreed within 0.13 meV per atom in nine of ten, but about one magnetic run in fifty ended in another state."}, "notes": ["A learned potential took the relaxation's first steps, and DFT finished it. No distortion of lower symmetry was looked for, except any that an order of spins or orbitals brings, so the crystal may be unstable against one.", "The hull is built from a list of measured and predicted phases of these elements, in the same method. Most of those were relaxed by a learned potential and then loosely by DFT, which in a few left the potential's cell as it was.", "In our tests the cohesive energies of 22 transition metals missed by 0.4 eV per atom on average, and a compound carries its elements' errors in proportion.", "The states at the Fermi level are averaged over about 0.1 eV.", "The formation energy is relative to double hcp La, hcp Sc (ferromagnetic in r²SCAN, unlike the real metal; the moments lower that metal by about 40 meV per Sc atom), fcc Al and O₂ molecules.", "Our list of phases has no other structure of this formula, so none was compared."], "values": {"formation_energy_eV_per_atom": -1.441, "energy_above_hull_meV_per_atom": 58, "cohesive_energy_eV_per_atom": 5.11, "band_gap_eV": 0.0, "states_at_fermi_level_per_eV_per_atom": 1.05, "unenhanced_sommerfeld_coefficient_mJ_per_K2_per_mol_of_atoms": 2.46, "density_g_per_cm3": 5.29, "volume_Å3_per_atom": 22.94, "magnetic_order": "none", "dimensions_of_bonding": 3, "is_polar": false, "nearest_neighbours_Å": {"Sc–O": 2.13, "La–O": 2.59, "La–Al": 3.36}, "neighbours": {"La": "2 O at 2.59 Å (180° apart), 4 Sc at 3.36 Å, 4 Al at 3.36 Å and 4 La at 3.67 Å", "Sc": "2 O at 2.13 Å (180° apart), 8 La at 3.36 Å and 4 Al at 3.67 Å", "Al": "8 La at 3.36 Å and 4 Sc at 3.67 Å [cuboctahedron]", "O": "2 Sc at 2.13 Å (180° apart) and 4 La at 2.59 Å [OSc₂La₄ octahedron]"}, "lowest_mixture_of_other_formulas": [{"formula": "La3Al", "space_group": "P6_3/mmc", "share_of_atoms": 0.4, "formation_energy_eV_per_atom": -0.259, "structure_is_from": "the Materials Project"}, {"formula": "Sc3AlO", "space_group": "Pm-3m", "share_of_atoms": 0.25, "formation_energy_eV_per_atom": -1.565, "structure_is_from": "OQMD"}, {"formula": "LaScO3", "space_group": "Pnma", "share_of_atoms": 0.25, "formation_energy_eV_per_atom": -3.833, "structure_is_from": "the Materials Project"}, {"formula": "LaAl", "space_group": "Cmcm", "share_of_atoms": 0.1, "formation_energy_eV_per_atom": -0.466, "structure_is_from": "the Materials Project"}], "energy_above_that_mixture_meV_per_atom": 58}, "structure": {"cell": {"a": 5.185, "c": 4.267}, "sites": [["La", "2e", 0, 0.5, 0.5], ["Sc", "1a", 0, 0, 0], ["Al", "1c", 0.5, 0.5, 0], ["O", "1b", 0, 0, 0.5]], "relaxed_in": "r²SCAN", "before_relaxation": {"source": "a calculated one from the Alexandria database", "space_group": "P4/mmm", "cell": {"a": 5.14, "c": 4.339}, "sites": [["La", "2e", 0, 0.5, 0.5], ["Sc", "1a", 0, 0, 0], ["Al", "1c", 0.5, 0.5, 0], ["O", "1b", 0, 0, 0.5]]}}, "notes_on_the_results": {"notes": ["No lower state came from starting with parallel or opposed spins."]}, "run_times": {"relaxation_and_ground_state": ["The learned potential PET-MAD, first guess at the structure, which DFT may not use (5 atoms): 13 s on 4 vCPUs (AMD EPYC).", "r²SCAN single point, 14 runs: from 10 s (5 atoms, 288 k-points, light settings) to 34 s (10 atoms, 144 k-points, spin-polarised, light settings) on 4 vCPUs (Intel Xeon), summing to 4.7 min.", "r²SCAN single point (10 atoms, 144 k-points, spin-polarised, light settings): 6 s on 16 vCPUs (AMD EPYC).", "r²SCAN relaxation, 2 runs (5 atoms): 12 s (300 k-points, 7 steps) and 28 s (768 k-points, 5 steps) on 4 vCPUs (Intel Xeon).", "r²SCAN single point with band energies (5 atoms, 384 k-points, bands at 193 k-points): 16 s on 4 vCPUs (Intel Xeon).", "Together these used 25 vCPU-minutes."]}}